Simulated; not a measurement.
{"formula": "ZnTa2O6", "space_group": "P321", "property": "second-order optical susceptibility", "method": {"name": "r²SCAN perturbation theory to third order, for the electrons at low frequency with the ions held", "program": "The DFT code, with our own scripts for the figures over directions", "known_error": "In our tests on 17 crystals with gaps over 1.5 eV in r²SCAN, a main entry was typically 15% from the one measured with infrared light and at worst 3 times it, in NaNO₂, and small entries were far rougher."}, "notes": ["The response has local fields but no excitons, and keeps r²SCAN's own gap, which is about 3.6 eV on its k-mesh, though a mesh can miss the band edges.", "d is half of χ⁽²⁾, in Voigt's notation with x along a and z along c. Symmetry, and Kleinman's at low frequency, gives the entries that aren't listed, and all change sign in the inverted crystal.", "A powder's d is Kurtz and Perry's root mean square over orientations, which ignores phase matching. The largest d is a size, without its sign.", "Miller's ratio is the powder's d over the cube of the mean linear susceptibility.", "r²SCAN can make the gap of an oxide of Zn far too narrow and the electrons' response too large, as in our tests it made ZnO's d₃₃ three times what Zu et al. (arXiv:2304.14532) measured.", "The values leave out spin–orbit coupling.", "The remaining notes are on the crystal's structure and ground state.", "In a wide-gap oxide of Ti, V, Nb, Ta, Mo or W, the gap in r²SCAN is typically 0 to 15% below the measured edge of absorption, by our tests."], "structure": {"cell": {"a": 8.702, "c": 4.572}, "sites": [["Zn", "1a", 0, 0, 0], ["Zn", "2d", "1/3", "2/3", 0.4902], ["Ta", "3e", 0.6371, 0, 0], ["Ta", "3f", 0.3027, 0, 0.5], ["O", "6g", 0.0995, 0.541, 0.7392], ["O", "6g", 0.111, 0.8786, 0.7624], ["O", "6g", 0.2105, 0.7805, 0.2557]], "relaxed_in": "r²SCAN", "starting_structure": "a calculated one from the Alexandria database"}, "values": {"powder_d_pm_per_V": 0.15, "largest_d_with_pump_and_harmonic_polarised_alike_pm_per_V": 0.22, "light_polarised_for_that_d": "along a", "d_pm_per_V": {"d11": -0.22}, "refractive_indices_for_light_polarised": {"across c": 2.234, "along c": 2.361}, "miller_ratio_pm_per_V": 0.002}, "ground_state": {"method": "r²SCAN", "program": "dft", "energy_above_hull_meV_per_atom": 17, "magnetic_order": "none"}, "notes_on_the_results": {"notes": ["The remaining notes are on the crystal's structure and ground state.", "The crystal lies 17 meV per atom above another structure of this formula, a measured one (COD 2002311) in space group Pbcn."]}, "run_times": {"this_property": ["r²SCAN DFPT Raman tensors and χ⁽²⁾ with their ground state (27 atoms, 16 k-points, 45-point k-mesh for the density and further k-points of its own for the field's response): 77 s on 16 vCPUs (AMD EPYC)."]}}